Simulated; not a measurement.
{"formula": "C5H11NNiO7S", "space_group": "P2_1", "property": "electric field gradients and quadrupole couplings", "method": {"name": "r²SCAN+rVV10", "program": "our DFT code", "known_error": "In our tests on 74 crystals, none a known magnet or with a U, 83 quadrupole couplings lay typically 10% from the measured ones, but small ones can be far off, and in four salts with nearly degenerate d orbitals Fe's Mössbauer splittings were mostly 1.6 to 3 times too large."}, "notes": ["The gradients are for atoms at rest. Vzz is the tensor's principal value of largest size. A coupling is the size of eQVzz/h, for the isotope's tabulated quadrupole moment Q (Stone, IAEA, INDC(NDS)-0833, 2021). A site's number counts its element's sites in the structure's order.", "The gradient at Ni is less sure than the known error says. In our repeats of gradients over 0.3 × 10²¹ V/m² that passed our other checks, our DFT code's and VASP's sizes differed by over a quarter at 17 of 48 sites of Ni and 12 of 44 of Ir, against 4% of all others.", "The gradients are those of the magnetic state, whose order, uneven filling of the orbitals or slight distortion can give a site a gradient or an asymmetry that the structure's symmetry forbids. Where it makes a site's atoms differ, the largest is given. An NQR line leaves out the hyperfine field of that order, which would split it.", "Our tests had no ²H, and no ¹⁴N in a molecule. Where water or a CH₃, NH₃ or NH₄ group turns, a measured coupling is an average, and can be far smaller.", "The remaining notes are on the crystal's structure and ground state.", "Without a U, the gap in r²SCAN+rVV10 of a compound with moments on an open d shell can be several times too narrow.", "r²SCAN+rVV10 can choose the wrong magnetic order, or give one to a crystal that really has none."], "caution": "Some of these results are doubtful; see the notes after them.", "values": {"sites": {"N": {"Vzz_1e21_V_per_m2": -7.92, "asymmetry": 0.49, "Vzz_axis": "at 62° to the line to its nearest atom, an H", "isotope": "14N", "quadrupole_coupling_size_MHz": 3.91, "highest_NQR_line_MHz": 3.42}, "H1": {"Vzz_1e21_V_per_m2": 2.67, "asymmetry": 0.05, "isotope": "2H", "quadrupole_coupling_size_MHz": 0.185, "highest_NQR_line_MHz": 0.141}, "H2": {"Vzz_1e21_V_per_m2": 3.24, "asymmetry": 0.13, "isotope": "2H", "quadrupole_coupling_size_MHz": 0.224, "highest_NQR_line_MHz": 0.175}, "H3": {"Vzz_1e21_V_per_m2": 2.79, "asymmetry": 0.03, "isotope": "2H", "quadrupole_coupling_size_MHz": 0.193, "highest_NQR_line_MHz": 0.146}, "H4": {"Vzz_1e21_V_per_m2": 3.13, "asymmetry": 0.1, "isotope": "2H", "quadrupole_coupling_size_MHz": 0.216, "highest_NQR_line_MHz": 0.168}, "H5": {"Vzz_1e21_V_per_m2": 3.99, "asymmetry": 0.12, "isotope": "2H", "quadrupole_coupling_size_MHz": 0.276, "highest_NQR_line_MHz": 0.215}, "H6": {"Vzz_1e21_V_per_m2": 3.08, "asymmetry": 0.13, "isotope": "2H", "quadrupole_coupling_size_MHz": 0.213, "highest_NQR_line_MHz": 0.167}, "H7": {"Vzz_1e21_V_per_m2": 3.21, "asymmetry": 0.14, "isotope": "2H", "quadrupole_coupling_size_MHz": 0.222, "highest_NQR_line_MHz": 0.174}, "H8": {"Vzz_1e21_V_per_m2": 2.67, "asymmetry": 0.03, "isotope": "2H", "quadrupole_coupling_size_MHz": 0.185, "highest_NQR_line_MHz": 0.14}, "H9": {"Vzz_1e21_V_per_m2": 2.57, "asymmetry": 0.05, "isotope": "2H", "quadrupole_coupling_size_MHz": 0.178, "highest_NQR_line_MHz": 0.135}, "H10": {"Vzz_1e21_V_per_m2": 2.84, "asymmetry": 0.15, "isotope": "2H", "quadrupole_coupling_size_MHz": 0.197, "highest_NQR_line_MHz": 0.155}, "H11": {"Vzz_1e21_V_per_m2": 3.34, "asymmetry": 0.13, "isotope": "2H", "quadrupole_coupling_size_MHz": 0.23, "highest_NQR_line_MHz": 0.18}, "Ni": {"Vzz_1e21_V_per_m2": 1.81, "asymmetry": 0.75, "isotope": "61Ni", "quadrupole_coupling_size_MHz": 7.08, "highest_NQR_line_MHz": 3.86}, "C1": {"Vzz_1e21_V_per_m2": 2.62, "asymmetry": 0.94}, "C2": {"Vzz_1e21_V_per_m2": 3.95, "asymmetry": 0.45}, "C3": {"Vzz_1e21_V_per_m2": 2.48, "asymmetry": 0.6}, "C4": {"Vzz_1e21_V_per_m2": 2.39, "asymmetry": 0.54}, "C5": {"Vzz_1e21_V_per_m2": 3.77, "asymmetry": 0.31}, "O1": {"Vzz_1e21_V_per_m2": -10.5, "asymmetry": 0.84, "isotope": "17O", "quadrupole_coupling_size_MHz": 6.49, "highest_NQR_line_MHz": 1.76}, "O2": {"Vzz_1e21_V_per_m2": -10.6, "asymmetry": 0.93, "isotope": "17O", "quadrupole_coupling_size_MHz": 6.54, "highest_NQR_line_MHz": 1.75}, "O3": {"Vzz_1e21_V_per_m2": -11.9, "asymmetry": 0.74, "isotope": "17O", "quadrupole_coupling_size_MHz": 7.39, "highest_NQR_line_MHz": 2.04}, "O4": {"Vzz_1e21_V_per_m2": -10.0, "asymmetry": 0.96, "isotope": "17O", "quadrupole_coupling_size_MHz": 6.21, "highest_NQR_line_MHz": 1.65}, "O5": {"Vzz_1e21_V_per_m2": -14.1, "asymmetry": 0.63, "isotope": "17O", "quadrupole_coupling_size_MHz": 8.74, "highest_NQR_line_MHz": 2.46}, "O6": {"Vzz_1e21_V_per_m2": -12.5, "asymmetry": 0.85, "isotope": "17O", "quadrupole_coupling_size_MHz": 7.72, "highest_NQR_line_MHz": 2.09}, "O7": {"Vzz_1e21_V_per_m2": -12.5, "asymmetry": 0.53, "isotope": "17O", "quadrupole_coupling_size_MHz": 7.71, "highest_NQR_line_MHz": 2.2}, "S": {"Vzz_1e21_V_per_m2": -27.5, "asymmetry": 0.63, "isotope": "33S", "quadrupole_coupling_size_MHz": 46.2, "highest_NQR_line_MHz": 24.6}}}, "structure": {"cell": {"a": 5.265, "b": 9.457, "c": 9.558, "beta": 103.23}, "sites": [["N", "2a", 0.1751, -0.0003, 0.2342], ["H", "2a", 0.0313, 0.9744, 0.0122], ["H", "2a", 0.1165, 0.6277, 0.3959], ["H", "2a", 0.2299, 0.3549, 0.229], ["H", "2a", 0.2714, 0.6632, 0.2765], ["H", "2a", 0.3207, 0.1592, 0.753], ["H", "2a", 0.3296, 0.95, 0.207], ["H", "2a", 0.3812, 0.9572, 0.617], ["H", "2a", 0.3848, 0.2403, 0.1259], ["H", "2a", 0.4729, 0.1249, 0.3576], ["H", "2a", 0.4815, 0.0447, 0.852], ["H", "2a", 0.4612, 0.3626, 0.4723], ["Ni", "2a", 0.0307, 0.8822, 0.3794], ["C", "2a", 0.0329, 0.5199, 0.8967], ["C", "2a", 0.1152, 0.173, 0.417], ["C", "2a", 0.2326, 0.2484, 0.1861], ["C", "2a", 0.2667, 0.1358, 0.3031], ["C", "2a", 0.2938, 0.4558, 0.8866], ["O", "2a", 0.0389, 0.5819, 0.5526], ["O", "2a", 0.1592, 0.2921, 0.4771], ["O", "2a", 0.1113, 0.6853, 0.3096], ["O", "2a", 0.3043, 0.3877, 0.7733], ["O", "2a", 0.3638, 0.8862, 0.5401], ["O", "2a", 0.4491, 0.0855, 0.7535], ["O", "2a", 0.4865, 0.4764, 0.9875], ["S", "2a", 0.0874, 0.7105, 0.9255]], "relaxed_in": "r²SCAN+rVV10", "starting_structure": "a measured one from the Crystallography Open Database"}, "ground_state": {"method": "r²SCAN+rVV10", "program": "our DFT code", "energy_above_hull_meV_per_atom": 122, "magnetic_order": "antiferromagnetic"}, "notes_on_the_results": {"notes": ["By Löwdin's projections, N's p orbital along the axis of Vzz holds 1.65 electrons, and the two across it 1.22 each on average. These counts move charge from anions to cations, so they compare only between sites with like neighbours, and to about 0.03 electron. In our tests such counts followed large changes of a gradient, but not always those of about 10%.", "Where the asymmetry is near 1, Vzz's sign and axis say little.", "The remaining notes are on the crystal's structure and ground state.", "Learned potentials relaxed some other structures of this formula and put them higher, and DFT didn't calculate them, so one may still be lower."]}, "run_times": {"this_property": ["Our DFT code, r²SCAN+rVV10 single point with electric field gradients (52 atoms, 84 k-points, spin-polarised): 3.7 min on 16 vCPUs (Intel Xeon).", "Our DFT code, r²SCAN+rVV10 single point (52 atoms, 84 k-points, spin-polarised): 2.4 min on 16 vCPUs (AMD EPYC).", "Together these used 96 vCPU-minutes."]}}